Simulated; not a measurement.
{"formula": "W9CoAl3C3", "space_group": "P6_3/mmc", "property": "Bader charges", "method": {"name": "r²SCAN, with Bader's analysis of the density", "program": "our DFT code", "known_error": "In our tests on over 100 crystals, our DFT code's and VASP's mean charges of an element differed by 0.01 e in the median, and by about 0.3 e at most, in perchlorates, where our DFT code's match a calculation with all the electrons."}, "notes": ["Sites are numbered by element in the order of the structure's list, and are given only where an element's atoms differ by 0.05 e or more.", "A Bader charge is not an oxidation state: in a salt it's usually smaller, and in an alloy it also counts how the atoms share the space.", "Our own script averages the atoms' charges, and gives any maximum of the density on a bond between two like atoms of a non-metal or metalloid to those atoms.", "Electrons between the atoms, as in an electride, count as an atom's unless the density has a maximum there.", "The values leave out spin–orbit coupling.", "The remaining notes are on the crystal's structure and ground state.", "r²SCAN puts the magnetic metals Cr, Fe and Co too low in energy beside many of their compounds, so one that has been made can seem unstable, most of all where that element is among its competing phases.", "r²SCAN can give a metal moments that are too large, or that the real one lacks, and can choose the wrong order."], "structure": {"cell": {"a": 7.904, "c": 7.801}, "sites": [["W", "6h", 0.4485, 0.897, 0.25], ["W", "12k", 0.2027, 0.4054, 0.5704], ["Co", "2a", 0, 0, 0], ["Al", "6h", 0.1102, 0.2204, 0.25], ["C", "6g", 0.5, 0, 0]], "relaxed_in": "r²SCAN", "starting_structure": "a calculated one from the Open Quantum Materials Database"}, "values": {"mean_charges_e": {"W": 0.23, "Co": -2.17, "Al": 1.83, "C": -1.8}, "charges_of_unlike_sites_e": {"W1": 0.08, "W2": 0.31}, "mean_basin_volumes_Å3": {"W": 16.4, "Co": 18.1, "Al": 5.6, "C": 9.5}}, "ground_state": {"method": "r²SCAN", "program": "our DFT code", "energy_above_hull_meV_per_atom": 73, "magnetic_order": "antiferromagnetic"}, "run_times": {"this_property": ["Our DFT code, r²SCAN single point with Bader charges (32 atoms, 392 k-points, spin-polarised): 3.9 min on 16 vCPUs (Intel Xeon)."]}}